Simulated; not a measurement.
{"formula": "SrAu2Si2", "space_group": "P4/nmm", "property": "electric field gradients and quadrupole couplings", "method": {"name": "r²SCAN", "program": "dft", "known_error": "These runs use's own PAW data, which differ from the ground state's."}, "notes": ["The gradients are for atoms at rest. Vzz is the tensor's principal value of largest size. A coupling is the size of eQVzz/h, for the isotope's tabulated quadrupole moment Q (Stone, IAEA, INDC(NDS)-0833, 2021). A site's number counts its element's sites in the structure's order.", "Spin–orbit coupling is left out, which can move the gradients at and beside Au. In our tests it moved some heavy elements' by next to nothing, and Bi's in Bi₂Se₃ by over half."], "caution": "Some of these results are doubtful; see the notes after them.", "values": {"sites": {"Sr": {"Vzz_1e21_V_per_m2": 1.81, "asymmetry": 0.0, "isotope": "87Sr", "quadrupole_coupling_size_MHz": 13.3, "highest_NQR_line_MHz": 2.22}, "Au1": {"Vzz_1e21_V_per_m2": -8.25, "asymmetry": 0.0, "Vzz_axis": "along c", "isotope": "197Au", "quadrupole_coupling_size_MHz": 109, "highest_NQR_line_MHz": 54.5}, "Au2": {"Vzz_1e21_V_per_m2": -5.0, "asymmetry": 0.0, "Vzz_axis": "along c (towards a neighbouring Si)", "isotope": "197Au", "quadrupole_coupling_size_MHz": 66.2, "highest_NQR_line_MHz": 33.1}, "Si1": {"Vzz_1e21_V_per_m2": -3.53, "asymmetry": 0.0}, "Si2": {"Vzz_1e21_V_per_m2": 0.32, "asymmetry": 0.0}}}, "structure": {"origin_choice": 2, "cell": {"a": 4.394, "c": 10.329}, "sites": [["Sr", "2c", 0.25, 0.25, 0.2506], ["Au", "2a", 0.75, 0.25, 0], ["Au", "2c", 0.25, 0.25, 0.6254], ["Si", "2b", 0.75, 0.25, 0.5], ["Si", "2c", 0.25, 0.25, 0.8684]], "relaxed_in": "r²SCAN", "starting_structure": "a calculated one from the Alexandria database"}, "ground_state": {"method": "r²SCAN", "program": "dft", "energy_above_hull_meV_per_atom": 36, "magnetic_order": "none"}, "notes_on_the_results": {"notes": ["By Löwdin's projections in the DFT code, Au1's d orbitals hold 9.57 electrons, and dxy + dx²−y² − (dxz + dyz)/2 − dz² is +0.02, with z along the axis of Vzz; Au2's d orbitals hold 9.48 electrons, and dxy + dx²−y² − (dxz + dyz)/2 − dz² is −0.01, with z along the axis of Vzz. These counts move charge from anions to cations, so they compare only between sites with like neighbours, and to about 0.03 electron. A positive imbalance makes Vzz more positive, but uneven p orbitals, which aren't counted, often outweigh it.", "The gradient at Au1 and Au2 is less sure than the known error says. Those of linear gold(I) were 11 to 38% too small, and those of square-planar gold(III) up to 1.9 mm/s off, most of all where the measured one is near zero.", "At Sr, Si1 and Si2, a coarser mesh of k-points may change the gradient by up to a quarter, or by 0.04 × 10²¹ V/m² where it is small.", "The remaining notes are on the crystal's structure and ground state.", "Another structure of this formula, a measured one (COD 7209413) in space group I4/mmm, lies 29 meV per atom below the crystal."]}, "run_times": {"this_property": ["r²SCAN single point with electric field gradients (10 atoms, 1,960 k-points): 1.7 min on 4 vCPUs (Intel Xeon).", "r²SCAN single point with electric field gradients on a coarser k-mesh as a check (10 atoms, 968 k-points): 34 s on 4 vCPUs (Intel Xeon).", "r²SCAN single point (10 atoms, 432 k-points): 28 s on 4 vCPUs (Intel Xeon).", "Together these used 11 vCPU-minutes."]}}